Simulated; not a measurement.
{"title": "Hydrogen abstraction by a radical, on α-cristobalite SiO₂(101) with 4.9 single silanols per nm²: first SiH₂(NEt₂)₂ binds at O–H and loses NEt₂ as HNEt₂; and in this step the radical H takes a hydrogen from the grafted group's central atom", "sort": "hydrogen abstraction by a radical", "process": "Steps of this sort occur in a plasma's half-cycle of atomic layer deposition. These molecules and this surface are one of many combinations that were calculated for comparison, and need not be a working process.", "equation": "O–SiH₂(NEt₂)* + H → O–SiH(NEt₂)* + H₂", "notation": "A star marks what is bound to the surface. The atoms before a grafted atom count the surface's hydrogens that its ligands have taken, and it may be bonded to more. NEt₂ is diethylamido.", "surface": "α-cristobalite SiO₂(101) with 4.9 single silanols per nm², carrying the product of O–H* + SiH₂(NEt₂)₂ → O–SiH₂(NEt₂)* + HNEt₂. Its Si atom is bonded to one O of the face's own", "molecules": ["SiH₂(NEt₂)₂, bis(diethylamino)silane (BDEAS)", "H, hydrogen atom", "H₂, hydrogen"], "series": [{"series": "on several surfaces: first SiH₂(NEt₂)₂ binds at X–H and loses NEt₂ as HNEt₂; and in this step the radical H takes a hydrogen from the grafted group's central atom", "what_changes": "the surface", "here": "α-cristobalite SiO₂(101) with 4.9 single silanols per nm²"}, {"series": "on α-cristobalite SiO₂(101) with 4.9 single silanols per nm²: first SiH₂(NEt₂)₂ binds at O–H and loses NEt₂ as HNEt₂; and in this step the radical R takes a hydrogen from the grafted group's central atom", "what_changes": "the radical R", "here": "H"}], "method": {"slab": "The slab was cut from the bulk crystal, with two sheets of tetrahedra. Its lowest layers are held at the bulk's places, and their cut bonds are capped with H. Its top was annealed with the learned potential PET-MAD-S 1.6, and r²SCAN+rVV10 then chose among several forms. The cell has r²SCAN+rVV10's own lattice constants. For this record DFT relaxed all but the 40 held atoms of the slab's 129 (Si₃₃C₄H₂₇NO₆₄), in a periodic cell of 12.86 by 12.86 Å at 99° (1.63 nm²) that is 25 Å high.", "dft": "Plane-wave PAW DFT in our DFT code, with a cutoff of 540 eV (around which the plane waves fade out), the Γ point alone, Gaussian smearing of 0.01 eV and a dipole correction. Each gas is one molecule in a box, at the same cutoff. Structures were converged on r²SCAN+rVV10's own forces, to 0.03 eV/Å unless a doubt says otherwise, by our optimiser, in which a learned potential only chooses the next point. Each energy is then a single point with a search for lower electronic states, magnetic ones included. The values in HSE06-D3(BJ), rev-vdW-DF2, RPBE and ωB97M-V are such single points on r²SCAN+rVV10's structures, and not those methods' own minima or saddles. RPBE has no dispersion term, so can put a state that dispersion binds, as it does a large adsorbed molecule, far too high.", "search": "The radical was set down by rule at the 2 most open sites, and the path was sought in DFT from there, with no wider search. Another path, or another reaction altogether, may exist.", "clusters": "A value “on a cluster” is the slab's in ωB97M-V, plus the named method's less ωB97M-V's on H6NOSi, which is cut from each structure around the reacting atoms, with H on its 3 cut bonds. A gas is its own cluster. Those runs are our DFT code's, all-electron and scalar-relativistic, with the functionals in x2c-TZVPPall with added diffuse functions, and with no counterpoise correction. CCSD(T) is on restricted Hartree–Fock orbitals, with a frozen core and frozen natural orbitals, in x2c-TZVPPall, and MP2 adds the step to x2c-QZVPPall with diffuse functions, without extrapolating. Whatever the cluster leaves out, such as most of a molecule's binding by dispersion, stays the hybrid's. As a test of the cut, the change from r²SCAN+rVV10 to ωB97M-V in the reaction energy differs by 0.03 eV between cluster and slab, or 4% of that value.", "zero_point_terms": "They are harmonic, from the vibrations of 6 atoms at and around the reacting bonds, with all the others held. Each is for r²SCAN+rVV10's own states, and needn't suit a method whose value is between others.", "warnings": "The optimiser's points go through the program's interface for dynamics, which can warn of a trajectory's energy whenever the search jumps to an unrelated structure. A real change of electronic state at a given structure shows against its single point, and is then listed as a doubt."}, "known_errors": ["This sort of step hasn't been checked against measurements. Where 17 of our saddles' energies from the gas were set against experiments, mostly for small molecules on silicon and metals, r²SCAN+rVV10 was off by 0.38 eV on average (70% of their mean size), and too low in 16. On the same structures the error was 0.30 eV (55%) in rev-vdW-DF2, 0.28 eV (51%) in RPBE.", "On our structures, mostly of non-metals, VASP's single points repeated 133 of r²SCAN+rVV10's barriers to 0.008 eV on average (1% of their mean size), and 159 reaction energies to 0.012 eV (1%). A finer k-mesh moved such values by under 0.01 eV on average (under 1%), and by 0.17 eV at most.", "Energies are electronic ones, extrapolated to no smearing, with no zero-point, thermal or entropy terms and no spin–orbit coupling. They hold for this slab and coverage, and the slab's size wasn't varied for this case."], "reacting_bonds": {"site_and_mechanism": "from a SiH₂ bonded to one N and one O", "bonds_to_form": ["H130–H113"], "bonds_to_break": ["Si112–H113"]}, "outcome": "No barrier was found along this path. DFT followed it downhill to the reacted state. It starts 0.07 eV below the reactants apart, with the gas's nearest atom 2.3 Å from one of the surface's. That took a rough scan of the bonds' lengths out of a shallow minimum, which rose by no more than 0.04 eV. The path's largest rise is from the path's end to the products apart.", "values": [{"quantity": "barrier from the path's start to its end", "definition": "No saddle was found, in r²SCAN+rVV10. The other methods didn't test that.", "eV": {"r²SCAN+rVV10": 0.0}}, {"quantity": "largest rise", "definition": "Each method's own largest rise from one state to a later one, between the reactants and the products, among the states that it calculated. In r²SCAN+rVV10 it's from the path's end to the products apart.", "eV": {"r²SCAN+rVV10": 0.05, "CCSD(T) on a cluster": 0.06, "HSE06-D3(BJ)": 0.07, "rev-vdW-DF2": 0.05, "RPBE": 0.09, "ωB97M-V": 0.06}, "agreement": "The slab's 4 methods with dispersion span 0.02 eV.", "zero_point_term_to_add_eV": {"r²SCAN+rVV10": -0.05}}, {"quantity": "adsorption energy", "definition": "The energy of the path's start less that of the reactants apart. It's negative where the gas binds, before it reacts. That state is only where the aimed path led, and no other place was searched.", "eV": {"r²SCAN+rVV10": -0.07, "CCSD(T) on a cluster": 0.02, "HSE06-D3(BJ)": -0.02, "rev-vdW-DF2": -0.06, "RPBE": 0.09, "ωB97M-V": 0.06}, "agreement": "The slab's 4 methods with dispersion disagree on the sign, and span 0.13 eV. RPBE, without dispersion, has the opposite sign to r²SCAN+rVV10.", "zero_point_term_to_add_eV": {"r²SCAN+rVV10": 0.03}}, {"quantity": "reaction energy", "definition": "The energy of the products apart less that of the reactants apart. It's negative where the step releases energy. The surface after was relaxed from this path's end, and may not be in its lowest form.", "eV": {"r²SCAN+rVV10": -0.62, "CCSD(T) on a cluster": -0.48, "HSE06-D3(BJ)": -0.5, "rev-vdW-DF2": -0.75, "RPBE": -0.7, "ωB97M-V": -0.44}, "agreement": "The slab's 4 methods with dispersion agree on the sign, and span 0.31 eV, or 50% of r²SCAN+rVV10's value. RPBE, without dispersion, has the same sign as r²SCAN+rVV10.", "zero_point_term_to_add_eV": {"r²SCAN+rVV10": 0.02}}, {"quantity": "reaction energy before anything leaves", "definition": "The energy of the path's end less that of the reactants apart.", "eV": {"r²SCAN+rVV10": -0.67, "CCSD(T) on a cluster": -0.53, "HSE06-D3(BJ)": -0.57, "rev-vdW-DF2": -0.8, "RPBE": -0.67, "ωB97M-V": -0.49}, "agreement": "The slab's 4 methods with dispersion agree on the sign, and span 0.31 eV, or 46% of r²SCAN+rVV10's value. RPBE, without dispersion, has the same sign as r²SCAN+rVV10.", "zero_point_term_to_add_eV": {"r²SCAN+rVV10": 0.07}}, {"quantity": "desorption energy of what leaves", "definition": "The energy of the products apart less that of the path's end. It includes the surface's relaxation afterwards, and no barrier to it was searched for.", "eV": {"r²SCAN+rVV10": 0.05, "CCSD(T) on a cluster": 0.06, "HSE06-D3(BJ)": 0.07, "rev-vdW-DF2": 0.05, "RPBE": -0.03, "ωB97M-V": 0.06}, "agreement": "The slab's 4 methods with dispersion agree on the sign, and span 0.02 eV.", "zero_point_term_to_add_eV": {"r²SCAN+rVV10": -0.05}}], "notes": ["A separate search over sites and conformers found no product of this equation alone that lies more than 0.05 eV below this path's."], "states": {"about": "All of these are r²SCAN+rVV10's, unless a key names another method. An atom's number is its place in the cell, and a bonded neighbour is any atom within about 1.3 times the sum of the covalent radii, which at a saddle can be a mere contact. Energies count from the surface before the step, with any arriving gas far away. Stiff vibrations are the harmonic ones above 1300 cm⁻¹, of the atoms around the reacting bonds alone. Atoms' moments are Hirshfeld's. A slab's gap and edges are those of the whole thin slab at its k-points, surface states and underside included, so they aren't the material's own. Where a molecule has no bound empty level, its LUMO is a state of its box. The dipole is the whole cell's, and is positive where its positive end is on top.", "in_order": [{"state": "the surface before the step", "is": "a minimum", "lengths_Å": {"Si112–H113": 1.48}, "stiff_vibrations_per_cm": [2221, 2232], "bonded_neighbours_Å": {"Si112": "H114 1.48, H113 1.48, O105 1.63, N117 1.75", "H113": "Si112 1.48"}, "bader_charges_e": {"Si112": 3.05, "H113": -0.7}, "gap_eV": {"r²SCAN+rVV10": 5.18, "HSE06-D3(BJ)": 6.03}, "band_edges_from_the_vacuum_eV": {"r²SCAN+rVV10": {"highest_filled": -6.23, "lowest_empty": -1.04}, "HSE06-D3(BJ)": {"highest_filled": -6.9, "lowest_empty": -0.87}}, "dipole_e_Å": 0.4}, {"state": "the arriving gas", "is": "an atom of H", "bonded_neighbours_Å": {"H130": "none"}, "bader_charges_e": {"H130": 0.0}, "moments_muB": {"molecule": 1.0, "H130": 1.0}}, {"state": "the path's start", "is": "a minimum", "energy_eV": -0.07, "lengths_Å": {"H130–H113": 2.43, "Si112–H113": 1.48}, "stiff_vibrations_per_cm": [2208, 2229], "bonded_neighbours_Å": {"Si112": "H114 1.48, H113 1.48, O105 1.63, N117 1.75", "H113": "Si112 1.48", "H130": "none"}, "bader_charges_e": {"Si112": 3.05, "H113": -0.7, "H130": 0.01}, "moments_muB": {"cell": 1.0, "H130": 0.86}, "gap_eV": {"r²SCAN+rVV10": 3.79, "HSE06-D3(BJ)": 5.42}, "dipole_e_Å": 0.39}, {"state": "the path's end", "is": "a minimum", "energy_eV": -0.67, "lengths_Å": {"H130–H113": 0.74, "Si112–H113": 3.15}, "stiff_vibrations_per_cm": [2129, 4370], "bonded_neighbours_Å": {"Si112": "H114 1.50, O105 1.64, N117 1.75", "H113": "H130 0.74", "H130": "H113 0.74"}, "bader_charges_e": {"Si112": 2.29, "H113": -0.01, "H130": 0.01}, "moments_muB": {"cell": 1.0, "Si112": 0.65, "N117": 0.11}, "gap_eV": {"r²SCAN+rVV10": 2.3, "HSE06-D3(BJ)": 2.84}, "dipole_e_Å": 0.34}, {"state": "the surface after the step", "is": "a minimum", "stiff_vibrations_per_cm": [2126], "bonded_neighbours_Å": {"Si112": "H114 1.50, O105 1.64, N117 1.75"}, "bader_charges_e": {"Si112": 2.28}, "moments_muB": {"cell": 1.0, "Si112": 0.68, "N117": 0.11}, "gap_eV": {"r²SCAN+rVV10": 2.31, "HSE06-D3(BJ)": 2.86}, "band_edges_from_the_vacuum_eV": {"r²SCAN+rVV10": {"highest_filled": -4.82, "lowest_empty": -2.51}, "HSE06-D3(BJ)": {"highest_filled": -5.27, "lowest_empty": -2.41}}, "dipole_e_Å": 0.35}, {"state": "the leaving gas", "is": "a molecule of H₂", "lengths_Å": {"H130–H113": 0.74}, "stiff_vibrations_per_cm": [4431], "bonded_neighbours_Å": {"H113": "H130 0.74", "H130": "H113 0.74"}, "bader_charges_e": {"H113": 0.0, "H130": 0.0}, "homo_lumo_gap_eV": {"r²SCAN+rVV10": 10.91, "HSE06-D3(BJ)": 11.49}}]}, "structures": {"about": "Positions in Å of the reacting groups and the atoms that hold them, with the vacuum along +z. The slab is periodic in its plane, so two bonded atoms may be printed a cell apart. The minima and saddles are r²SCAN+rVV10's.", "the path's start": "O105 4.85 11.64 14.23; Si112 4.21 11.95 15.70; H113 5.24 11.57 16.70; H114 3.81 13.37 15.83; N117 2.75 11.01 15.90; H130 6.65 9.85 15.72", "the path's end": "O105 4.82 11.66 14.24; Si112 4.12 12.08 15.66; H113 6.55 10.16 16.19; H114 3.48 13.42 15.54; N117 2.79 10.97 15.96; H130 7.11 9.68 16.06"}, "run_times": ["search for the lowest product with the learned potential PET-MAD and D3(BJ), 2 runs (130 to 145 atoms): 554 to 860 s each on 16 vCPUs (AMD EPYC).", "first guesses at the step's saddles with the learned potential PET-MAD and D3(BJ) (145 atoms): 593 s on 16 vCPUs (AMD EPYC).", "relaxations with a learned potential, and not DFT (129 atoms): 47 s on one shared H100.", "checks of the proposed structures with the learned potential PET-MAD and D3(BJ) (145 atoms): 103 s on 8 vCPUs (AMD EPYC).", "r²SCAN+rVV10 relaxation in our DFT code, with the learned potential PET-MAD choosing the steps, 11 runs (112 to 129 atoms): 32 to 1,629 s each on 16 vCPUs (AMD EPYC, Intel Xeon).", "r²SCAN+rVV10 single point in our DFT code, with a search for lower electronic states, 13 runs (112 to 130 atoms): 43 to 308 s each on 16 vCPUs (AMD EPYC, AMD EPYC 9755, Intel Xeon).", "r²SCAN+rVV10 relaxation of a molecule in our DFT code, with the learned potential PET-MAD choosing the steps (33 atoms): 34 s on 16 vCPUs (AMD EPYC).", "r²SCAN+rVV10 single point of a molecule in our DFT code, with a search for lower electronic states (33 atoms): 33 s on 16 vCPUs (AMD EPYC).", "r²SCAN+rVV10 relaxation of a molecule in our DFT code, with the learned potential PET-MAD choosing the steps, 2 runs (1 to 2 atoms): 27 to 30 s each on 8 vCPUs (AMD EPYC, Intel Xeon).", "r²SCAN+rVV10 single point of a molecule in our DFT code, with a search for lower electronic states, 2 runs (1 to 2 atoms): 27 to 92 s each on 8 vCPUs (AMD EPYC, Intel Xeon).", "r²SCAN+rVV10 search for saddles and their ends in our DFT code, with the learned potential PET-MAD choosing the steps (130 atoms): 8,095 s on 16 vCPUs (Intel Xeon).", "rev-vdW-DF2 single point of a molecule in our DFT code, with a search for lower electronic states, 2 runs (1 to 2 atoms): 17 to 35 s each on 8 vCPUs (AMD EPYC, Intel Xeon).", "RPBE single point of a molecule in our DFT code, with a search for lower electronic states, 2 runs (1 to 2 atoms): 10 to 20 s each on 8 vCPUs (AMD EPYC, Intel Xeon).", "HSE06-D3(BJ) single point of a molecule in our DFT code, with a search for lower electronic states, 2 runs (1 to 2 atoms): 9 to 37 s each on 8 vCPUs (AMD EPYC, Intel Xeon).", "ωB97M-V single point of a molecule in our DFT code, with a search for lower electronic states, 2 runs (1 to 2 atoms): 31 to 108 s each on 8 vCPUs (AMD EPYC, Intel Xeon).", "rev-vdW-DF2 single point in our DFT code, with a search for lower electronic states (129 atoms): 133 s on 16 vCPUs (Intel Xeon).", "RPBE single point in our DFT code, with a search for lower electronic states (129 atoms): 58 s on 16 vCPUs (Intel Xeon).", "HSE06-D3(BJ) single point in our DFT code, with a search for lower electronic states (129 atoms): 326 s on 16 vCPUs (Intel Xeon).", "ωB97M-V single point in our DFT code, with a search for lower electronic states (129 atoms): 759 s on 16 vCPUs (Intel Xeon).", "rev-vdW-DF2 single points on 3 structures in our DFT code, with a search for lower electronic states (130 atoms): 322 s on 16 vCPUs (Intel Xeon).", "RPBE single points on 3 structures in our DFT code, with a search for lower electronic states (130 atoms): 502 s on 16 vCPUs (Intel Xeon).", "HSE06-D3(BJ) single points on 3 structures in our DFT code, with a search for lower electronic states (130 atoms): 930 s on 16 vCPUs (Intel Xeon).", "ωB97M-V single points on 3 structures in our DFT code, with a search for lower electronic states (130 atoms): 1,758 s on 16 vCPUs (AMD EPYC).", "r²SCAN+rVV10 force constants by finite differences in our DFT code, 4 runs (128 to 130 atoms): 313 to 1,051 s each on 16 vCPUs (AMD EPYC, Intel Xeon).", "r²SCAN+rVV10 force constants by finite differences in our DFT code, 2 runs (1 to 2 atoms): 34 to 87 s each on 8 vCPUs (AMD EPYC, Intel Xeon).", "single points of a molecule or a capped cluster in HSE06-D3(BJ), ωB97M-V, r²SCAN+rVV10, in a triple-zeta basis, in our DFT code, 6 runs (1 to 9 atoms): 3 to 12 s each on 8 vCPUs (AMD EPYC, Intel Xeon).", "CCSD(T) of a molecule or a capped cluster in a triple-zeta basis, with MP2 in a quadruple-zeta one, in our DFT code, 6 runs (1 to 9 atoms): 2 to 37 s each on 8 vCPUs (AMD EPYC, Intel Xeon)."]}